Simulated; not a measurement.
{"formula": "TiPd3Cu", "space_group": "Cmcm", "property": "orbital make-up of the electronic states", "method": {"name": "r²SCAN, with Löwdin's projections of the states", "program": "our DFT code", "known_error": "In our tests on 61 crystals, our DFT code and VASP agreed within 0.05 eV on a centre and 1 point on a share nine times in ten, but another choice of orbitals often changes a share by 10 to 60% of itself, and typically moves a centre by 0.1 eV, or by 0.3 for an early metal's d and 0.7 for a metal's p."}, "notes": ["Our DFT code projects the states on free atoms' orbitals, made orthogonal by Löwdin's method, and our own script averages over energy, so counts and shares are approximate.", "A shell's centre is the mean energy of the middle 80% of its filled states, over all its element's atoms, and its marks are the means around their 10% and 90% points. Its count includes its share of the bonds, so a formally empty shell has one too.", "Energies are from the Fermi level, and states are counted down to −12 eV, or −17 for Ti 3d. A shell may have gaps between its marks, so its centre is a mean and needn't be a level. Weight in a distant band can pull a mark far out, and the centre too.", "Densities of states are of both spins, and are converged to about 5%, except beside narrow peaks and in dips. Those at the Fermi level are averaged over about 0.1 eV, so beside a steep edge they take in its tail.", "The rest of the states lies in shells that aren't named, such as most elements' outer s, or in no orbital, as between the atoms. Most metals' empty p shells aren't projected on, so their neighbours' counts and shares take in part of that weight."], "values": {"filled_shells": {"Ti 3d": {"electrons_per_atom": 2.7, "centre_eV": -2.7, "lower_mark_eV": -5.1, "upper_mark_eV": -0.4}, "Pd 4d": {"electrons_per_atom": 9.3, "centre_eV": -3.36, "lower_mark_eV": -5.1, "upper_mark_eV": -1.5}, "Cu 3d": {"electrons_per_atom": 9.7, "centre_eV": -2.88, "lower_mark_eV": -4.5, "upper_mark_eV": -1.6}}, "states_at_the_fermi_level_per_eV_per_atom": 0.4, "mean_states_per_eV_per_atom_in_ranges_from_the_fermi_level": {"−1.5 to 0 eV": 0.7, "−0.3 to 0 eV": 0.38, "0 to 0.3 eV": 0.48, "0 to 1.5 eV": 0.85}, "shares_at_the_fermi_level_percent": {"Ti 3d": 41, "Pd 4d": 24, "Cu 3d": 4, "the rest": 32}, "states_at_the_fermi_level_per_eV_per_atom_of_its_element": {"Ti 3d": 0.81, "Pd 4d": 0.16, "Cu 3d": 0.086}}, "structure": {"cell": {"a": 3.95, "b": 18.532, "c": 3.891}, "sites": [["Ti", "4c", 0, 0.1502, 0.25], ["Pd", "4c", 0, 0.5551, 0.25], ["Pd", "4c", 0, 0.7499, 0.25], ["Pd", "4c", 0, 0.9424, 0.25], ["Cu", "4c", 0, 0.3497, 0.25]], "relaxed_in": "r²SCAN", "starting_structure": "a calculated one from the Alexandria database"}, "ground_state": {"method": "r²SCAN", "program": "our DFT code", "energy_above_hull_meV_per_atom": 31, "magnetic_order": "none"}, "notes_on_the_results": {"notes": ["Within 1.5 eV of the Fermi level the density of states, per eV and atom and averaged over about 0.1 eV, is highest (1.57) at the lower end of that range. Within 1.5 eV of the Fermi level it is lowest (0.36) at +0.55 eV."]}, "run_times": {"this_property": ["Our DFT code, r²SCAN single point with density of states (10 atoms, 9×9×9 k-mesh, 17×17×17 k-mesh for the density of states): 83 s on 16 vCPUs (Intel Xeon)."]}}